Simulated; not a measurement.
{"formula": "Ce2AuSi3", "space_group": "P-6m2", "property": "orbital make-up of the electronic states", "method": {"name": "r²SCAN, with Löwdin's projections of the states", "program": "our DFT code", "known_error": "In our tests on 61 crystals, our DFT code and VASP agreed within 0.05 eV on a centre and 1 point on a share nine times in ten, but another choice of orbitals often changes a share by 10 to 60% of itself, and typically moves a centre by 0.1 eV, or by 0.3 for an early metal's d and 0.7 for a metal's p."}, "notes": ["Our DFT code projects the states on free atoms' orbitals, made orthogonal by Löwdin's method, and our own script averages over energy, so counts and shares are approximate.", "A shell's centre is the mean energy of the middle 80% of its filled states, over all its element's atoms, and its marks are the means around their 10% and 90% points. Its count includes its share of the bonds, so a formally empty shell has one too.", "Energies are from the Fermi level, and states are counted down to −12 eV, or −17 for Ce 5d and Si 3p. A shell may have gaps between its marks, so its centre is a mean and needn't be a level. Weight in a distant band can pull a mark far out, and the centre too.", "Densities of states are of both spins, and are converged to about 5%, except beside narrow peaks and in dips. Those at the Fermi level are averaged over about 0.1 eV, so beside a steep edge they take in its tail.", "The rest of the states lies in shells that aren't named, such as most elements' outer s, or in no orbital, as between the atoms. Most metals' empty p shells aren't projected on, so their neighbours' counts and shares take in part of that weight.", "The d shell of Ce is wide enough to take in part of the neighbours' states, so its weight in the filled states and at the Fermi level can be too high.", "These states are calculated without spin–orbit coupling, which would split Au 5d and Ce 4f.", "The remaining notes are on the crystal's structure and ground state.", "r²SCAN leaves the 4f electron of trivalent Ce at the Fermi level, which can make an insulator a metal. A partly filled 4f shell has several states in r²SCAN, and a calculation can end in one that is up to 0.1 eV per atom above the lowest.", "r²SCAN can give a metal moments that are too large, or that the real one lacks, and can choose the wrong order."], "caution": "The crystal's structure or ground state is in some doubt; see the notes after the results.", "values": {"filled_shells": {"Ce 5d": {"electrons_per_atom": 2.4, "centre_eV": -2.29, "lower_mark_eV": -7.6, "upper_mark_eV": -0.3}, "Ce 4f": {"electrons_per_atom": 1.1, "centre_eV": -0.34, "lower_mark_eV": -1.8, "upper_mark_eV": 0.0}, "Au 5d": {"electrons_per_atom": 9.4, "centre_eV": -5.48, "lower_mark_eV": -6.7, "upper_mark_eV": -4.0}, "Si 3p": {"electrons_per_atom": 2.9, "centre_eV": -3.06, "lower_mark_eV": -7.0, "upper_mark_eV": -0.6}}, "states_at_the_fermi_level_per_eV_per_atom": 1.01, "mean_states_per_eV_per_atom_in_ranges_from_the_fermi_level": {"−1.5 to 0 eV": 0.85, "−0.3 to 0 eV": 1.21, "0 to 0.3 eV": 0.63, "0 to 1.5 eV": 2.27}, "shares_at_the_fermi_level_percent": {"Ce 4f": 64, "Ce 5d": 19, "Si 3p": 10, "Au 5d": 1, "the rest": 6}, "states_at_the_fermi_level_per_eV_per_atom_of_its_element": {"Ce 5d": 0.58, "Ce 4f": 1.93, "Au 5d": 0.061, "Si 3p": 0.21}}, "structure": {"cell": {"a": 4.202, "c": 8.38}, "sites": [["Ce", "2g", 0, 0, 0.2553], ["Au", "1c", "1/3", "2/3", 0], ["Si", "1d", "1/3", "2/3", 0.5], ["Si", "1e", "2/3", "1/3", 0], ["Si", "1f", "2/3", "1/3", 0.5]], "relaxed_in": "r²SCAN", "starting_structure": "a calculated one, made by putting other elements into a structure from the Materials Project or the Crystallography Open Database and relaxing it with the learned potential PET-OMat"}, "ground_state": {"method": "r²SCAN", "program": "our DFT code", "energy_above_hull_meV_per_atom": 54, "magnetic_order": "antiferromagnetic", "kind_of_order_is_decided_in_this_method": false}, "notes_on_the_results": {"notes": ["Within 1.5 eV of the Fermi level the density of states, per eV and atom and averaged over about 0.1 eV, is highest (6.23) at +1.40 eV. Within 1.5 eV of the Fermi level it is lowest (0.47) at −1.05 eV.", "The remaining notes are on the crystal's structure and ground state.", "The crystal lies 54 meV per atom above another structure of this formula, one from OQMD in space group Fmmm.", "The magnetic order is undecided, since the lowest states are too close to rank with confidence."]}, "run_times": {"this_property": ["Our DFT code, r²SCAN single point with density of states (12 atoms, 225 k-points, 1,152-point k-mesh for the density of states, spin-polarised): 4.9 min on 16 vCPUs (Intel Xeon)."]}}